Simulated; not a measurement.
{"formula": "Cr2CoRh", "space_group": "Pmmm", "property": "orbital make-up of the electronic states", "method": {"name": "r²SCAN, with Löwdin's projections of the states", "program": "our DFT code", "known_error": "In our tests on 61 crystals, our DFT code and VASP agreed within 0.05 eV on a centre and 1 point on a share nine times in ten, but another choice of orbitals often changes a share by 10 to 60% of itself, and typically moves a centre by 0.1 eV, or by 0.3 for an early metal's d and 0.7 for a metal's p."}, "notes": ["Our DFT code projects the states on free atoms' orbitals, made orthogonal by Löwdin's method, and our own script averages over energy, so counts and shares are approximate.", "A shell's centre is the mean energy of the middle 80% of its filled states, over all its element's atoms, and its marks are the means around their 10% and 90% points. Its count includes its share of the bonds, so a formally empty shell has one too.", "Energies are from the Fermi level, and states are counted down to −12 eV, or −17 for Cr 3d. A shell may have gaps between its marks, so its centre is a mean and needn't be a level. Weight in a distant band can pull a mark far out, and the centre too.", "Densities of states are of both spins, and are converged to about 5%, except beside narrow peaks and in dips. Those at the Fermi level are averaged over about 0.1 eV, so beside a steep edge they take in its tail.", "The rest of the states lies in shells that aren't named, such as most elements' outer s, or in no orbital, as between the atoms. Most metals' empty p shells aren't projected on, so their neighbours' counts and shares take in part of that weight.", "The remaining notes are on the crystal's structure and ground state.", "r²SCAN puts the magnetic metals Cr, Fe and Co too low in energy beside many of their compounds, so one that has been made can seem unstable, most of all where that element is among its competing phases.", "r²SCAN can give a metal moments that are too large, or that the real one lacks, and can choose the wrong order.", "r²SCAN's large moments on Cr made several metals' volumes over 5% too large in our tests."], "caution": "The crystal's structure or ground state is in some doubt; see the notes after the results.", "values": {"filled_shells": {"Cr 3d": {"electrons_per_atom": 5.0, "centre_eV": -2.03, "lower_mark_eV": -4.3, "upper_mark_eV": -0.5}, "Co 3d": {"electrons_per_atom": 7.7, "centre_eV": -2.51, "lower_mark_eV": -4.2, "upper_mark_eV": -0.8}, "Rh 4d": {"electrons_per_atom": 8.3, "centre_eV": -2.87, "lower_mark_eV": -4.6, "upper_mark_eV": -0.8}}, "states_at_the_fermi_level_per_eV_per_atom": 0.88, "mean_states_per_eV_per_atom_in_ranges_from_the_fermi_level": {"−1.5 to 0 eV": 1.43, "−0.3 to 0 eV": 1.01, "0 to 0.3 eV": 0.82, "0 to 1.5 eV": 0.66}, "shares_at_the_fermi_level_percent": {"Cr 3d": 46, "Rh 4d": 16, "Co 3d": 15, "the rest": 22}, "states_at_the_fermi_level_per_eV_per_atom_of_its_element": {"Cr 3d": 0.82, "Co 3d": 0.52, "Rh 4d": 0.57}}, "structure": {"cell": {"a": 2.718, "b": 3.544, "c": 5.371}, "sites": [["Cr", "2q", 0, 0, 0.2393], ["Co", "1f", 0.5, 0.5, 0], ["Rh", "1h", 0.5, 0.5, 0.5]], "relaxed_in": "r²SCAN", "starting_structure": "a calculated one from the Alexandria database"}, "ground_state": {"method": "r²SCAN", "program": "our DFT code", "energy_above_hull_meV_per_atom": 122, "magnetic_order": "antiferromagnetic"}, "notes_on_the_results": {"notes": ["Within 1.5 eV of the Fermi level the density of states, per eV and atom and averaged over about 0.1 eV, is highest (1.78) at −0.95 eV. Within 1.5 eV of the Fermi level it is lowest (0.085) at the upper end of that range.", "The remaining notes are on the crystal's structure and ground state.", "In its magnetic order, a distortion strains the crystal by up to 1.3% and shifts atoms by up to 0.03 Å, which is averaged out in the structure that is given."]}, "run_times": {"this_property": ["Our DFT code, r²SCAN single point with density of states (8 atoms, 490 k-points, 2,736-point k-mesh for the density of states, spin-polarised): 47 s on 16 vCPUs (AMD EPYC)."]}}